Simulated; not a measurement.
{"formula": "VFeRuIr", "space_group": "Pmmm", "property": "Bader charges", "method": {"name": "r²SCAN, with Bader's analysis of the density", "program": "our DFT code", "known_error": "In our tests on over 100 crystals, our DFT code's and VASP's mean charges of an element differed by 0.01 e in the median, and by about 0.3 e at most, in perchlorates, where our DFT code's match a calculation with all the electrons."}, "notes": ["A Bader charge is not an oxidation state: in a salt it's usually smaller, and in an alloy it also counts how the atoms share the space.", "Our own script averages the atoms' charges, and gives any maximum of the density on a bond between two like atoms of a non-metal or metalloid to those atoms.", "Electrons between the atoms, as in an electride, count as an atom's unless the density has a maximum there.", "The values leave out spin–orbit coupling.", "The remaining notes are on the crystal's structure and ground state.", "r²SCAN puts the magnetic metals Cr, Fe and Co too low in energy beside many of their compounds, so one that has been made can seem unstable, most of all where that element is among its competing phases.", "r²SCAN can give a metal moments that are too large, or that the real one lacks, and can choose the wrong order."], "structure": {"cell": {"a": 3.422, "b": 3.894, "c": 3.962}, "sites": [["V", "1a", 0, 0, 0], ["Fe", "1g", 0, 0.5, 0.5], ["Ru", "1f", 0.5, 0.5, 0], ["Ir", "1d", 0.5, 0, 0.5]], "relaxed_in": "r²SCAN", "starting_structure": "a calculated one from the Alexandria database"}, "values": {"mean_charges_e": {"V": 1.24, "Fe": 0.46, "Ru": -0.53, "Ir": -1.17}, "mean_basin_volumes_Å3": {"V": 8.9, "Fe": 10.2, "Ru": 15.6, "Ir": 18.1}}, "ground_state": {"method": "r²SCAN", "program": "our DFT code", "energy_above_hull_meV_per_atom": 67, "magnetic_order": "antiferromagnetic"}, "run_times": {"this_property": ["Our DFT code, r²SCAN single point with Bader charges (8 atoms, 900 k-points, spin-polarised): 29 s on 16 vCPUs (AMD EPYC)."]}}